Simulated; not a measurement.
{"material": "amorphous SiO₂/largely crystalline HfO₂ with an oxide layer of 75% Ti and 25% Ce", "family": "dipole layers between amorphous silica and largely crystalline hafnia", "design": {"dopant": "Ti", "codopant": "Ce", "share": 25}, "added_cations_1e14_per_cm2": {"Ce": 1.81, "Ti": 5.44}, "method": "Learned potentials made this structure. NEP89 quenched the two films, and PET-MAD relaxed them, and then, with every mass set to 25 u, melted the middle of the stack at 5000 K, held it at 3200 K for 4.5 ps, cooled it to 1400 K in 9 ps and then to 100 K, and relaxed it. r²SCAN at 500 eV (PAW, Γ point, dipole correction) then relaxed it for up to 12 steps, towards 0.12 eV/Å. Atoms tagged 0 stayed where the potentials put them, and those tagged 2 moved as one body. The undoped stacks' and crystalline oxides' values were calculated beforehand in the DFT code, with the same PAW files. A threshold shift is the vacuum step of a blank, which is the same stack with a layer of HfO₂, less this stack's.", "check_against_measurements": "This method missed its check: for six elements, differences between mean shifts were 0.32 V off, where 0.25 was allowed and predicting no change gives 0.44. That supports a large change's direction, and not its size. The other quantities are unchecked. No measured shift was compared for Ce. Measured with Ti alone, in other stacks: about +0.25 V for 1 nm of its oxide (Maeng et al., Applied Physics Letters 96, 082905, 2010).", "limits": "There is no silicon channel, gate metal or fixed charge, and the layer was put at the interface by hand. The potentials have no explicit long-range electrostatics. PET-MAD's energies favour large dipoles more than r²SCAN's do, so it probably exaggerates differences between layers. The slab's free faces can set its gap. The melt's height is fixed by an assumed volume for each oxide, which the added thickness mostly repeats.", "note": "This is one small glass. Its step scatters from glass to glass by 0.6 to 1.2 V, depending on the layer, so only the mean of many is a prediction. A state's shares are as the DFT code divides it among the atoms, and another division would give other shares.", "zero_of_the_shifts": "The blank only adds HfO₂ to HfO₂, which should shift nothing, yet its vacuum step lies 0.26 ± 0.05 V from that of the stack with no layer, for an unknown cause. So the zero of these shifts is unsure by about that much, and those from the blank were mostly more negative than the measured ones.", "threshold_shift_of_all_cells_V": {"mean": -0.278, "standard_error": 0.061, "cells": 122, "mean_from_the_stack_with_no_layer": -0.015}, "r2SCAN": {"vacuum_step_hafnia_less_silica_eV": -1.248, "slab_gap_eV": 1.475, "highest_filled_state_shares": {"Si": 0.0, "O": 0.92, "Hf": 0.05, "Ti": 0.0, "Ce": 0.02}, "lowest_empty_state_shares": {"Si": 0.0, "O": 0.03, "Hf": 0.0, "Ti": 0.0, "Ce": 0.96}, "threshold_shift_V": -0.357, "largest_force_left_eV_per_angstrom": 0.068, "dopants": {"Ce": {"effective_coordination_number": 4.06, "oxygen_bond_angstrom": 2.176, "share_of_its_oxygens_on_Si": 0.44, "share_of_its_oxygens_on_Hf": 0.33}, "Ti": {"effective_coordination_number": 4.17, "oxygen_bond_angstrom": 1.846, "share_of_its_oxygens_on_Si": 0.42, "share_of_its_oxygens_on_Hf": 0.42}}, "Si_O_Si_bridges": 41, "oxygens_on_one_Si": 14, "O_O_bonds": 0}, "structure_from_the_learned_potentials": {"cell_angstrom": [10.5, 10.5, 29.0], "elements": "Si Si O O Si O O Si O Si Si Si O O O O Si Si O O O O Si O O O O O Si O Si O O O O O Si O Si O Si O O O O O O O O O Si O Si Si Si Si O Si O O O O O Si Si O O O O O O Si O Hf O Hf O O O O O O O O O Hf O Hf Hf O O O O O O Hf Hf O Hf Hf O O O O O O Hf Hf O Hf Hf Hf O O Hf O Hf O O Hf O Hf O O Hf Hf O Hf O O O O O O Hf O O O O Hf O Hf O O Ti Ti O O O Ti O O O O O Ce O Ce Ti O O O O O Ti Ti O O", "tags": "011000010001101000101101010110100101011010111000000101110001111011010101222121111121211212211212111121122221112122212222222212112221112211221111111111111111111111111111", "positions_angstrom": [[4.136, 7.156, 6.278], [7.82, 0.287, 11.872], [7.829, 3.722, 11.301], [8.192, 3.64, 8.596], [0.783, 10.255, 5.93], [3.46, 0.611, 8.962], [5.888, 6.121, 8.497], [3.691, 8.583, 11.552], [10.328, 5.417, 7.875], [1.398, 2.364, 6.424], [1.23, 7.497, 5.849], [7.761, 6.757, 13.308], [8.231, 9.542, 10.93], [1.045, 3.868, 6.0], [2.998, 2.494, 10.48], [9.166, 0.664, 8.795], [3.33, 0.616, 7.355], [4.938, 7.411, 8.894], [4.738, 8.579, 12.754], [4.761, 0.127, 6.816], [9.953, 3.397, 13.225], [6.67, 5.808, 14.011], [5.347, 4.935, 7.475], [3.17, 10.128, 11.277], [4.253, 4.158, 8.384], [6.807, 0.009, 13.135], [7.31, 9.97, 7.031], [1.43, 6.496, 9.71], [8.975, 8.082, 10.948], [4.71, 5.647, 6.159], [8.857, 3.816, 10.043], [0.608, 2.029, 7.805], [0.932, 1.259, 5.295], [1.081, 0.682, 10.088], [3.703, 7.352, 7.837], [3.414, 5.111, 10.672], [5.804, 9.42, 7.099], [5.414, 3.406, 10.57], [8.69, 0.891, 16.307], [8.168, 1.87, 6.65], [10.487, 1.495, 9.213], [9.794, 10.191, 6.526], [9.117, 0.977, 12.552], [6.964, 1.335, 10.978], [2.495, 7.494, 11.918], [0.265, 6.257, 5.406], [1.03, 7.616, 7.479], [5.348, 8.243, 6.031], [2.071, 10.156, 6.948], [5.714, 8.797, 8.603], [7.937, 3.423, 7.023], [10.024, 2.699, 10.166], [8.584, 0.428, 7.273], [2.677, 0.876, 10.311], [3.973, 3.754, 9.979], [2.191, 6.097, 11.052], [6.418, 3.913, 6.846], [10.377, 4.962, 6.313], [2.784, 7.264, 5.421], [4.36, 7.703, 10.357], [10.227, 8.177, 11.958], [9.599, 5.165, 10.534], [8.52, 4.782, 15.744], [0.256, 6.779, 8.644], [6.513, 2.795, 11.562], [7.776, 7.161, 11.707], [2.973, 2.084, 6.725], [9.532, 7.607, 9.442], [0.846, 8.879, 5.079], [1.271, 5.276, 12.089], [8.918, 4.305, 6.068], [9.784, 1.87, 13.736], [3.603, 0.26, 23.857], [10.222, 7.257, 22.394], [6.089, 2.008, 22.093], [8.525, 5.446, 19.734], [6.086, 5.507, 22.101], [4.824, 7.206, 20.327], [7.205, 5.3, 18.059], [9.923, 7.229, 20.278], [4.858, 5.788, 18.227], [7.639, 8.157, 14.231], [0.837, 9.006, 22.101], [4.738, 1.774, 18.099], [0.835, 5.508, 22.107], [0.778, 7.056, 18.627], [1.509, 5.506, 19.795], [2.31, 2.008, 23.485], [0.779, 0.323, 18.401], [8.851, 3.756, 23.862], [8.812, 2.013, 21.898], [7.451, 7.27, 19.679], [7.518, 0.164, 19.928], [3.565, 2.015, 21.901], [7.847, 9.117, 17.88], [10.222, 3.757, 22.39], [6.232, 0.286, 18.394], [9.841, 5.51, 18.206], [3.419, 1.958, 19.624], [8.601, 2.035, 19.799], [6.087, 9.006, 22.098], [9.232, 9.973, 15.709], [9.95, 3.658, 20.075], [3.563, 9.005, 21.905], [3.6, 3.757, 23.86], [8.809, 5.506, 21.905], [2.308, 5.506, 23.49], [3.858, 9.004, 19.809], [4.735, 3.736, 20.263], [8.807, 9.011, 19.73], [2.308, 9.006, 23.489], [0.991, 3.969, 18.505], [8.851, 0.26, 23.852], [8.85, 7.257, 23.864], [7.558, 9.006, 23.486], [7.065, 0.711, 16.46], [10.226, 0.258, 22.385], [6.41, 3.756, 23.911], [3.56, 5.506, 21.904], [7.559, 2.008, 23.482], [3.6, 7.256, 23.858], [4.975, 0.258, 22.387], [6.412, 0.259, 23.911], [1.16, 3.756, 23.917], [3.492, 5.596, 19.742], [7.557, 5.506, 23.488], [7.16, 2.168, 18.425], [5.906, 3.741, 18.508], [1.162, 0.258, 23.912], [1.16, 7.259, 23.921], [6.409, 7.258, 23.914], [1.676, 0.381, 16.652], [4.868, 0.339, 20.233], [2.627, 7.615, 19.118], [4.972, 3.757, 22.386], [8.812, 9.003, 21.903], [1.519, 5.927, 17.191], [5.887, 3.778, 16.307], [0.838, 2.009, 22.098], [4.972, 7.255, 22.388], [1.179, 6.12, 14.574], [10.492, 5.31, 16.003], [3.036, 3.839, 18.63], [3.577, 1.718, 14.728], [6.906, 5.296, 15.896], [5.943, 9.152, 13.959], [2.522, 10.453, 19.378], [6.729, 7.196, 16.51], [9.74, 7.372, 16.093], [10.048, 4.914, 12.312], [10.472, 8.946, 18.448], [10.004, 0.31, 20.222], [5.151, 10.014, 15.196], [0.736, 1.297, 14.065], [9.273, 6.128, 13.48], [0.733, 7.909, 13.854], [6.097, 2.754, 13.103], [5.595, 1.865, 14.999], [6.133, 7.128, 18.342], [7.397, 3.818, 20.106], [0.496, 3.533, 16.649], [5.249, 8.913, 18.322], [2.16, 9.391, 14.25], [1.398, 2.099, 19.18], [8.336, 8.409, 16.197], [2.144, 0.575, 14.949], [8.83, 1.937, 15.063], [9.449, 1.251, 17.729]]}, "structure_after_r2SCAN": {"cell_angstrom": [10.5, 10.5, 29.0], "elements": "Si Si O O Si O O Si O Si Si Si O O O O Si Si O O O O Si O O O O O Si O Si O O O O O Si O Si O Si O O O O O O O O O Si O Si Si Si Si O Si O O O O O Si Si O O O O O O Si O Hf O Hf O O O O O O O O O Hf O Hf Hf O O O O O O Hf Hf O Hf Hf O O O O O O Hf Hf O Hf Hf Hf O O Hf O Hf O O Hf O Hf O O Hf Hf O Hf O O O O O O Hf O O O O Hf O Hf O O Ti Ti O O O Ti O O O O O Ce O Ce Ti O O O O O Ti Ti O O", "tags": "011000010001101000101101010110100101011010111000000101110001111011010101222121111121211212211212111121122221112122212222222212112221112211221111111111111111111111111111", "positions_angstrom": [[4.136, 7.156, 6.278], [7.888, 0.199, 11.835], [7.879, 3.642, 11.295], [8.192, 3.64, 8.596], [0.783, 10.255, 5.93], [3.46, 0.611, 8.962], [5.888, 6.121, 8.497], [3.707, 8.573, 11.566], [10.328, 5.417, 7.875], [1.398, 2.364, 6.424], [1.23, 7.497, 5.849], [7.941, 6.521, 13.184], [8.204, 9.427, 10.904], [1.045, 3.868, 6.0], [3.013, 2.5, 10.479], [9.166, 0.664, 8.795], [3.33, 0.616, 7.355], [4.938, 7.411, 8.894], [4.855, 8.53, 12.678], [4.761, 0.127, 6.816], [10.273, 3.192, 13.196], [6.94, 5.51, 13.924], [5.347, 4.935, 7.475], [3.2, 10.127, 11.291], [4.253, 4.158, 8.384], [6.978, -0.113, 13.181], [7.31, 9.97, 7.031], [1.465, 6.485, 9.675], [9.003, 8.002, 10.93], [4.71, 5.647, 6.159], [8.876, 3.799, 10.025], [0.608, 2.029, 7.805], [0.932, 1.259, 5.295], [1.1, 0.666, 10.08], [3.703, 7.352, 7.837], [3.561, 5.148, 10.621], [5.804, 9.42, 7.099], [5.444, 3.318, 10.608], [9.206, 0.409, 16.101], [8.168, 1.87, 6.65], [10.504, 1.476, 9.209], [9.794, 10.191, 6.526], [9.244, 0.88, 12.388], [6.984, 1.236, 10.982], [2.525, 7.452, 11.889], [0.265, 6.257, 5.406], [1.03, 7.616, 7.479], [5.348, 8.243, 6.031], [2.071, 10.156, 6.948], [5.714, 8.797, 8.603], [7.937, 3.423, 7.023], [10.061, 2.698, 10.154], [8.584, 0.428, 7.273], [2.694, 0.873, 10.321], [4.029, 3.733, 9.983], [2.292, 6.082, 10.976], [6.418, 3.913, 6.846], [10.377, 4.962, 6.313], [2.784, 7.264, 5.421], [4.346, 7.714, 10.339], [10.246, 8.132, 11.937], [9.644, 5.128, 10.515], [8.944, 4.429, 15.516], [0.256, 6.779, 8.644], [6.571, 2.705, 11.576], [7.829, 7.014, 11.626], [2.973, 2.084, 6.725], [9.538, 7.583, 9.414], [0.846, 8.879, 5.079], [1.435, 5.11, 11.927], [8.918, 4.305, 6.068], [10.102, 1.626, 13.551], [4.199, -0.264, 23.634], [10.819, 6.734, 22.17], [6.685, 1.485, 21.87], [9.13, 4.937, 19.526], [6.683, 4.984, 21.877], [5.448, 6.674, 20.076], [7.753, 4.838, 17.923], [10.518, 6.712, 20.063], [5.396, 5.232, 18.021], [7.844, 7.905, 14.123], [1.434, 8.482, 21.878], [5.293, 1.263, 17.832], [1.432, 4.985, 21.883], [1.372, 6.568, 18.423], [2.07, 4.952, 19.521], [2.906, 1.485, 23.262], [1.326, -0.179, 18.176], [9.448, 3.233, 23.639], [9.409, 1.49, 21.674], [8.063, 6.782, 19.509], [8.099, -0.334, 19.765], [4.162, 1.491, 21.678], [8.393, 8.704, 17.736], [10.819, 3.234, 22.167], [6.807, -0.236, 18.221], [10.417, 5.008, 17.969], [3.993, 1.444, 19.362], [9.165, 1.518, 19.588], [6.684, 8.483, 21.875], [9.763, 9.514, 15.446], [10.528, 3.145, 19.835], [4.16, 8.482, 21.681], [4.197, 3.234, 23.636], [9.406, 4.983, 21.682], [2.905, 4.983, 23.267], [4.419, 8.502, 19.591], [5.296, 3.202, 20.034], [9.402, 8.509, 19.536], [2.905, 8.483, 23.265], [1.545, 3.431, 18.242], [9.448, -0.263, 23.629], [9.446, 6.734, 23.64], [8.154, 8.482, 23.263], [7.586, 0.154, 16.253], [10.822, -0.266, 22.162], [7.007, 3.233, 23.688], [4.156, 4.983, 21.68], [8.156, 1.485, 23.259], [4.196, 6.733, 23.635], [5.572, -0.265, 22.164], [7.009, -0.264, 23.688], [1.756, 3.232, 23.694], [4.047, 5.049, 19.529], [8.154, 4.983, 23.265], [7.707, 1.642, 18.229], [6.51, 3.239, 18.334], [1.759, -0.265, 23.688], [1.756, 6.736, 23.698], [7.006, 6.735, 23.691], [2.021, 0.064, 16.357], [5.433, -0.166, 20.005], [3.209, 7.064, 18.983], [5.568, 3.234, 22.163], [9.408, 8.48, 21.68], [2.026, 5.613, 16.861], [6.406, 3.325, 16.178], [1.434, 1.486, 21.875], [5.569, 6.732, 22.164], [1.362, 5.935, 14.314], [10.952, 4.914, 15.798], [3.586, 3.316, 18.383], [3.951, 1.331, 14.489], [7.333, 4.912, 15.736], [6.152, 8.902, 13.872], [3.137, 9.927, 19.001], [7.183, 6.756, 16.418], [10.018, 6.95, 15.926], [10.256, 4.698, 12.214], [11.048, 8.44, 18.221], [10.604, -0.209, 20.001], [5.442, 9.633, 15.22], [1.048, 0.953, 13.67], [9.465, 5.952, 13.294], [0.793, 7.794, 13.827], [6.268, 2.613, 13.142], [5.931, 1.482, 14.966], [6.646, 6.592, 18.282], [7.989, 3.304, 19.909], [1.059, 3.132, 16.353], [5.82, 8.398, 18.15], [2.456, 9.096, 14.048], [1.964, 1.58, 18.963], [8.663, 8.025, 16.036], [2.448, 0.288, 14.654], [9.291, 1.56, 14.962], [9.976, 0.748, 17.533]]}, "run_times": ["melt and quench of 2 cells with the learned potential PET-MAD, 64 runs (168 atoms): 2,931 to 5,860 s each on 4 vCPUs (AMD EPYC).", "r²SCAN relaxation, 128 runs (168 atoms): 215 to 11,271 s each on 16 vCPUs (AMD EPYC, Intel Xeon).", "HSE06 single point, 4 runs (168 atoms): 455 to 694 s each on 16 vCPUs (AMD EPYC)."]}